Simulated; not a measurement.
{"formula": "Sr2CuFeO3S", "space_group": "P4/nmm", "property": "surface energy and band edges", "of": {"face": "(0 0 1)", "termination": "half a plane of Cu, with S at 1.41 Å beneath it as cut"}, "method": {"name": "r²SCAN on a slab, with HSE06 for the band edges that are marked so", "program": "dft", "known_error": "Magnets with a gap are untested, and on ten faces of other crystals ionisation energies were on average 0.8 eV too low in r²SCAN and 0.4 eV off in HSE06, and up to 1.7 and 1.1 too low."}, "notes": ["The slab was started in the crystal's magnetic order, and no other was tried at the face.", "The moments are sizes, for each element's outermost atoms, however deep those lie. Each is within a sphere whose radius is about 0.4 of its atom's shortest bond, so a change in that bond at the face changes the value by that alone.", "The cut leaves half of one plane on each side, and a face that ends in a whole plane can have very different values.", "The cut breaks 26.5 Cu–S (2.40 Å) and 13.3 Cu–Cu (2.75 Å) bonds per nm², for the two new faces together.", "The slab's atoms weren't shaken in DFT, so any distortion that orders the orbitals at the face may have been missed. In our tests with a U on six faces whose ions have a choice of orbitals, shaking lowered two surface energies, by 12 and 23%.", "The slab is bare and stoichiometric. A learned potential (PET-OMat) chose its cut and starting positions, from which r²SCAN relaxed it, with its middle held. A reconstruction may have been missed.", "The remaining notes are on the crystal's structure and ground state.", "r²SCAN can choose the wrong magnetic order, or give one to a crystal that really has none."], "caution": "The crystal's structure or ground state is in some doubt; see the notes after the results.", "structure": {"origin_choice": 2, "cell": {"a": 3.883, "c": 15.69}, "sites": [["Sr", "2c", 0.25, 0.25, 0.1842], ["Sr", "2c", 0.25, 0.25, 0.4118], ["Cu", "2a", 0.75, 0.25, 0], ["Fe", "2c", 0.25, 0.25, 0.6897], ["O", "2c", 0.25, 0.25, 0.5687], ["O", "4f", 0.75, 0.25, 0.2884], ["S", "2c", 0.25, 0.25, 0.9102]], "relaxed_in": "r²SCAN", "starting_structure": "a calculated one from the Materials Project", "slab": {"atoms": 64, "thickness_A": 31.4, "surface_cell": {"a": 5.49, "b": 5.49, "gamma": 90.0}}}, "values": {"surface_energy_J_per_m2": 0.92, "ionisation_energy_eV": 5.03, "electron_affinity_eV": 4.04, "ionisation_energy_hse06_eV": 5.58, "electron_affinity_hse06_eV": 3.13, "gap_at_face_eV": 0.99, "tensile_surface_stress_averaged_over_directions_N_per_m": -1.0, "outer_atoms_move_out_from_slab_middle_A": {"Cu": -0.56}, "moment_within_spheres_of_topmost_atoms_μB": {"Fe": 3.61}, "their_moment_within_spheres_in_the_crystal_μB": {"Fe": 3.61}}, "ground_state": {"method": "r²SCAN", "program": "dft", "energy_above_hull_meV_per_atom": 0, "magnetic_order": "antiferromagnetic"}, "notes_on_the_results": {"notes": ["Another cut of this face gives 0.75 J/m².", "The remaining notes are on the crystal's structure and ground state.", "Without a U, the gap in r²SCAN of a compound with moments on an open d shell can be several times too narrow."]}, "run_times": {"this_property": ["The learned potential PET-OMat, first guess at the structure, which DFT may not use (32 atoms): 8 s on 4 vCPUs (Intel Xeon).", "The learned potential PET-OMat, screening and relaxations of candidate slabs, 4 runs: from 65 s (at most 96 atoms, 1 face) to 7.7 min (at most 200 atoms, 8 faces) on 16 vCPUs, summing to 13 min.", "r²SCAN relaxation in a fixed cell, 8 runs (spin-polarised, cell with vacuum): from 57 s (32 atoms, 25 k-points, 4 steps) to 6.8 min (160 atoms, 6 k-points, 5 steps) on 16 vCPUs (AMD EPYC), summing to 28 min.", "r²SCAN single point, 13 runs (spin-polarised): from 43 s (32 atoms, 108 k-points) to 8.1 min (160 atoms, 8 k-points, cell with vacuum) on 16 vCPUs, summing to 37 min.", "r²SCAN single point, 2 runs (32 atoms, 9 k-points, spin-polarised, cell with vacuum): 34 to 81 s each on 4 vCPUs (AMD EPYC).", "r²SCAN single point with band energies, 5 runs (spin-polarised): from 26 s (32 atoms, 36 k-points, bands at 1 k-point) to 19 min (160 atoms, 8 k-points, bands at 17 k-points, cell with vacuum) on 16 vCPUs (AMD EPYC), summing to 44 min.", "r²SCAN single point with band energies (32 atoms, 16 k-points, bands at 1 k-point, spin-polarised): 51 s on 4 vCPUs (AMD EPYC).", "HSE06 single point with band energies (32 atoms, 16 k-points, bands at 2 k-points, spin-polarised): 1.9 min on 16 vCPUs (AMD EPYC).", "HSE06 single point, 2 runs (32 atoms, 9 k-points, spin-polarised, cell with vacuum): 26 to 30 min each on 16 vCPUs (AMD EPYC).", "HSE06 single point, out of memory, 2 runs (96 atoms, spin-polarised, cell with vacuum): 12 s (3 k-points) and 49 s (6 k-points) on 16 vCPUs (AMD EPYC).", "Together these used 48 vCPU-hours.", "These runs were for 4 cuts of its faces together."]}}